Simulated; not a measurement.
{"formula": "Al4Sb3As", "space_group": "P-43m", "property": "a dopant's or impurity's charge states, levels and formation energy", "of": {"defect": "interstitial O"}, "series": ["Guests between the atoms in Al4Sb3As (P-43m)", "O between the atoms in different crystals"], "results": {"r²SCAN+rVV10": {"method": {"name": "r²SCAN+rVV10 supercell at one k-point, searched from several starting structures in PBEsol, corrected for its size, and set against HSE06's band edges", "program": "VASP 6.6.1 for the supercells and the alignment of the band edges, and our DFT code for the host's permittivities, gap in HSE06 and competing phases, with our own scripts for the search, the relaxations and the size correction", "known_error": "As it's run here, against 10 measured levels of interstitials (all in Si or Ge), this method was 0.08 eV off on average, or 7% of the gap (18% at worst), where guessing mid-gap is 27% off. Any that it didn't find in the gap (2) count as at its edge. That passed our mark. The tests of the method as it's run here weren't blind: the calculation, and our rules for which values count, were refined after results on those cases had been seen, though nothing was fitted to them. Formation energies were checked only for 8 interstitial 3d metals in Si, and were 0.43 eV (16%) from measured ones on average, and mostly too low.", "formation_energies": "They are VASP's, all raised by 0.15 eV, which is our DFT code's difference from it on single points at a charge of −2, each with its own elements. That is because VASP's PAW files here are lighter."}, "values": {"host_band_gap_in_HSE06_eV": 1.42, "stable_charges": [1, 0, -1, -2], "transition_levels": [{"charges": "+1/0", "above_valence_band_eV": 0.18, "below_conduction_band_eV": 1.24}, {"charges": "0/-1", "above_valence_band_eV": 0.55, "below_conduction_band_eV": 0.87}, {"charges": "-1/-2", "above_valence_band_eV": 0.62, "below_conduction_band_eV": 0.8}], "formation_energy_with_fermi_level_at_valence_band_top_eV": {"+2": 3.3, "+1": 3.1, "0": 3.28, "-1": 3.83, "-2": 4.45}, "formation_energy_with_fermi_level_in_mid_gap_eV": 3.03, "growth_for_these_energies": {"favours_the_defect": "most", "chemical_potentials_from_elements_at_0_K_eV": {"O": -5.29}, "in_equilibrium_with": ["the phases into which the crystal would decompose, in its place", "elemental Sb", "solid AlSb from the Materials Project", "solid Al₂O₃ from the Materials Project"]}, "unpaired_electrons": {"+1": 1, "0": 0, "-1": 1, "-2": 0}}, "bader_charges": {"method": "Bader's partition of r²SCAN+rVV10's density in our DFT code, on VASP's structures and spins, in units of e. They are usually much smaller than formal charges.", "by_the_cell's_charge": {"+1": {"guest": -1.62, "nearest_neighbours": [{"element": "Al", "count": 2, "mean_charge": 2.08, "in_the_perfect_crystal": 1.91}, {"element": "Sb", "count": 1, "mean_charge": -0.42, "in_the_perfect_crystal": -1.87}]}, "0": {"guest": -1.62, "nearest_neighbours": [{"element": "Al", "count": 2, "mean_charge": 2.11, "in_the_perfect_crystal": 1.91}]}, "−1": {"guest": -1.78, "nearest_neighbours": [{"element": "Al", "count": 3, "mean_charge": 2.04, "in_the_perfect_crystal": 1.91}]}, "−2": {"guest": -1.78, "nearest_neighbours": [{"element": "Al", "count": 3, "mean_charge": 2.06, "in_the_perfect_crystal": 1.91}]}}}, "second_code": {"method": "Our DFT code repeated the stable states in r²SCAN+rVV10 as single points on VASP's structures and spins, with its own PAW files and its own energies of the elements. It then searched each for a lower electronic state, with the spin free and the atoms held. The structures, the band edges, any change in a larger supercell and any hydrogen-like estimate are taken from the first calculation, so those aren't checked.", "levels_above_valence_band": {"(+1/0)": {"VASP_eV": 0.18, "dft_eV": 0.18, "difference_as_percent_of_the_gap": -0.1}, "(0/−1)": {"VASP_eV": 0.55, "dft_eV": 0.56, "difference_as_percent_of_the_gap": 0.6}, "(−1/−2)": {"VASP_eV": 0.62, "dft_eV": 0.61, "difference_as_percent_of_the_gap": -0.4}}, "formation_energy_from_the_elements_in_mid_gap": {"VASP_eV": -2.41, "dft_eV": -2.26, "difference_as_percent": 6.2}, "search_by_charge": {"+1": "It found no state more than 0.05 eV lower.", "0": "It found no state more than 0.05 eV lower.", "−1": "It found no state more than 0.05 eV lower.", "−2": "It found no state more than 0.05 eV lower."}}, "g0w0": {"method": "Our DFT code ran G₀W₀ from r²SCAN, without spin–orbit coupling, on the host's own cell, with a k-mesh of 4×4×4, and on the defect's closed shells, with the supercell's 48 sites and one k-point. A closed shell's quasiparticle gives the level with the atoms held, and our own code corrects that for the cell's size, taking its charge as a point. VASP's energy of the relaxation that follows is added where an electron leaves, and subtracted where one arrives. A level that takes several electrons at once is the mean of its steps. These levels weren't converged in the cell's size or checked against measurements, and a d or f level can depend strongly on the functional from which G₀W₀ starts.", "host's_gap_eV": 1.66, "levels": {"(+1/0)": {"r²SCAN+rVV10's_level_as_percent_of_HSE06's_gap": 13, "G₀W₀'s_level_above_its_valence_band_eV": 0.1, "as_percent_of_its_gap": 6, "steps": [{"from_charge": 0, "to_charge": 1, "G₀W₀'s_level_with_the_atoms_held_eV": -0.09, "r²SCAN+rVV10's_relaxation_energy_eV": 0.18}]}, "(0/−1)": {"r²SCAN+rVV10's_level_as_percent_of_HSE06's_gap": 39, "G₀W₀'s_level_above_its_valence_band_eV": 0.73, "as_percent_of_its_gap": 44, "steps": [{"from_charge": 0, "to_charge": -1, "G₀W₀'s_level_with_the_atoms_held_eV": 1.95}]}, "(−1/−2)": {"r²SCAN+rVV10's_level_as_percent_of_HSE06's_gap": 44, "G₀W₀'s_level_above_its_valence_band_eV": 0.62, "as_percent_of_its_gap": 37, "steps": [{"from_charge": -2, "to_charge": -1, "G₀W₀'s_level_with_the_atoms_held_eV": 0.52, "r²SCAN+rVV10's_relaxation_energy_eV": 0.1}]}}}}, "HSE06": {"method": {"name": "HSE06 supercell at one k-point, with the atoms relaxed from where r²SCAN+rVV10 left them after a search in PBEsol, and corrected for its size", "program": "Our DFT code, after the semilocal runs in VASP 6.6.1, with our own scripts for the search, the relaxations and the size correction", "known_error": "As it's run here, against 9 measured levels of interstitials (all in Si or Ge), this method was 0.13 eV off on average, or 12% of the gap (28% at worst), where guessing mid-gap is 26% off. Any that it didn't find in the gap (2) count as at its edge. That missed our pass mark, since it lacked over a fifth of the levels. It gave no value for 1 more. The tests of the method as it's run here weren't blind: the calculation, and our rules for which values count, were refined after results on those cases had been seen, though nothing was fitted to them."}, "values": {"host_band_gap_eV": 1.42, "stable_charges": [1, 0, -2], "further_charges_may_be_stable": true, "transition_levels": [{"charges": "+1/0", "above_valence_band_eV": 0.07, "below_conduction_band_eV": 1.35}, {"charges": "0/-2", "above_valence_band_eV": 0.56, "below_conduction_band_eV": 0.87}]}}, "DD-RSH-CAM": {"method": {"name": "DD-RSH-CAM supercell at one k-point, with the atoms relaxed from where r²SCAN+rVV10 left them after a search in PBEsol, and corrected for its size", "program": "Our DFT code, after the semilocal runs in VASP 6.6.1, with our own scripts for the search, the relaxations and the size correction", "known_error": "As it's run here, against 9 measured levels of interstitials (all in Si or Ge), this method was 0.23 eV off on average, or 20% of the gap (54% at worst), and mostly too high, where guessing mid-gap is 26% off. Any that it didn't find in the gap (2) count as at its edge. That missed our pass mark, since it lacked over a fifth of the levels. It gave no value for 1 more. The tests of the method as it's run here weren't blind: the calculation, and our rules for which values count, were refined after results on those cases had been seen, though nothing was fitted to them."}, "values": {"host_band_gap_eV": 1.47, "stable_charges": [1, 0, -2], "further_charges_may_be_stable": true, "transition_levels": [{"charges": "+1/0", "above_valence_band_eV": 0.13, "below_conduction_band_eV": 1.34}, {"charges": "0/-2", "above_valence_band_eV": 0.56, "below_conduction_band_eV": 0.92}]}}}, "formation_energy_from_the_elements_in_mid_gap": {"about": "The guest comes from its element at 0 K, and any atom that it replaces returns to its own, so no compound limits their chemical potentials. The Fermi level is in the middle of HSE06's gap, and each method has its own lowest charge there. The elements have r²SCAN's structures and magnetic orders in each method, but for weak moments and moves worth under 0.05 eV, and any change that r²SCAN found in a larger supercell is added in each. Unless it's noted otherwise, the r²SCAN and rev-vdW-DF2 values are VASP's, shifted by our DFT code's difference from it on single points in r²SCAN. The HSE06 value comes from the same code and supercells as its levels, with no dispersion forces. The rev-vdW-DF2 value comes from single points in VASP on r²SCAN's structures and spins, at each charge within 0.5 eV of the lowest in r²SCAN. HSE06's and rev-vdW-DF2's formation energies haven't been checked against measurements.", "r²SCAN+rVV10": {"program": "VASP, shifted towards our DFT code", "charge": -2, "energy_eV": -2.26}, "HSE06": {"program": "our DFT code", "charge": -2, "energy_eV": -1.96, "by_charge_with_fermi_level_at_valence_band_top_eV": {"+1": -1.72, "0": -1.65, "−2": -0.54}}, "rev-vdW-DF2": {"program": "VASP, shifted towards our DFT code", "charge": -2, "energy_eV": -2.34}, "agreement": {"on_the_sign": "they agree", "spread_eV": 0.38, "spread_as_percent_of_the_mean_size": 17}}, "explaining_quantities": {"about": "These are for the first supercell, and the charges that came out stable, except those whose energy is only an estimate. Each functional relaxes from the last one's structure, and stops once it's predicted to gain under 8 meV more (16 in r²SCAN, after its first step), so distances may be a few hundredths of an Å off its own minimum, or still the last one's. One k-point can split bonds that should be equal, by as much as 6% for a soft centre in a narrow gap, and so a splitting of that size doesn't show a real distortion. A guest's move off its site may be false too. Orbitals are Kohn–Sham ones at the supercell's one k-point, which misses the band edges, and count from that functional's own valence-band top with no correction for the cell's charge, so they aren't transition levels. The nearest atoms needn't all be bonded.", "host_band_edges_on_r²SCAN+rVV10's_structure_with_the_mean_potentials_aligned": {"r²SCAN+rVV10": {"valence_band_top_eV": 0.0, "conduction_band_bottom_eV": 1.13}, "HSE06": {"valence_band_top_eV": -0.26, "conduction_band_bottom_eV": 1.17}}, "host_static_permittivity_in_r²SCAN_principal_values": [11.3, 11.3, 11.3], "r²SCAN+rVV10": {"moments_and_shares": "within VASP's atomic spheres", "by_charge": {"+1": {"nearest_atoms_Å": {"Al": [1.8, 1.85], "Sb": [2.16, 3.45]}, "largest_move_of_a_host_atom_Å": 0.94, "the_cell's_moment_μB": 1, "moment_on_the_guest_μB": 0.02, "highest_filled_orbital": {"eV": -0.29, "percent_on_the_guest": 3}, "lowest_empty_orbital": {"eV": 0.25, "percent_on_the_guest": 4}}, "0": {"nearest_atoms_Å": {"Al": [1.78, 1.86], "Sb": [2.2, 3.41]}, "largest_move_of_a_host_atom_Å": 0.89, "the_cell's_moment_μB": 0, "highest_filled_orbital": {"eV": -0.1, "percent_on_the_guest": 5}, "lowest_empty_orbital": {"eV": 1.36, "percent_on_the_guest": 18}}, "-1": {"nearest_atoms_Å": {"Al": [1.83, 1.85, 1.86], "As": [2.94]}, "largest_move_of_a_host_atom_Å": 0.69, "the_cell's_moment_μB": 1, "moment_on_the_guest_μB": 0.01, "highest_filled_orbital": {"eV": -0.13, "percent_on_the_guest": 3}, "lowest_empty_orbital": {"eV": 0.1, "percent_on_the_guest": 2}}, "-2": {"nearest_atoms_Å": {"Al": [1.86, 1.86, 1.86], "As": [2.95]}, "largest_move_of_a_host_atom_Å": 0.66, "the_cell's_moment_μB": 0, "highest_filled_orbital": {"eV": -0.04, "percent_on_the_guest": 2}, "lowest_empty_orbital": {"eV": 1.73, "percent_on_the_guest": 1}}}}, "HSE06": {"moments_and_shares": "Hirshfeld's and Voronoi's, in our DFT code", "by_charge": {"+1": {"nearest_atoms_Å": {"Al": [1.8, 1.84], "Sb": [2.15, 3.47]}, "largest_move_of_a_host_atom_Å": 0.94, "the_cell's_moment_μB": 1, "moment_on_the_guest_μB": 0.02, "highest_filled_orbital": {"eV": -0.29, "percent_on_the_guest": 2}, "lowest_empty_orbital": {"eV": 0.54, "percent_on_the_guest": 3}}, "0": {"nearest_atoms_Å": {"Al": [1.78, 1.86], "Sb": [2.18, 3.42]}, "largest_move_of_a_host_atom_Å": 0.89, "the_cell's_moment_μB": 0, "highest_filled_orbital": {"eV": -0.13, "percent_on_the_guest": 3}, "lowest_empty_orbital": {"eV": 1.74, "percent_on_the_guest": 9}}, "-2": {"nearest_atoms_Å": {"Al": [1.86, 1.86, 1.86], "As": [2.95]}, "largest_move_of_a_host_atom_Å": 0.67, "the_cell's_moment_μB": 0, "highest_filled_orbital": {"eV": -0.07, "percent_on_the_guest": 1}, "lowest_empty_orbital": {"eV": 2.06, "percent_on_the_guest": 0}}}}, "DD-RSH-CAM": {"moments_and_shares": "Hirshfeld's and Voronoi's, in our DFT code", "by_charge": {"+1": {"nearest_atoms_Å": {"Al": [1.79, 1.82], "Sb": [2.1, 3.49]}, "largest_move_of_a_host_atom_Å": 0.91, "the_cell's_moment_μB": 1, "moment_on_the_guest_μB": 0.03, "highest_filled_orbital": {"eV": -0.27, "percent_on_the_guest": 2}, "lowest_empty_orbital": {"eV": 0.66, "percent_on_the_guest": 3}}, "0": {"nearest_atoms_Å": {"Al": [1.76, 1.84], "Sb": [2.15, 3.42]}, "largest_move_of_a_host_atom_Å": 0.87, "the_cell's_moment_μB": 0, "highest_filled_orbital": {"eV": -0.12, "percent_on_the_guest": 3}, "lowest_empty_orbital": {"eV": 1.81, "percent_on_the_guest": 8}}, "-2": {"nearest_atoms_Å": {"Al": [1.83, 1.83, 1.83], "As": [2.95]}, "largest_move_of_a_host_atom_Å": 0.68, "the_cell's_moment_μB": 0, "highest_filled_orbital": {"eV": -0.06, "percent_on_the_guest": 1}, "lowest_empty_orbital": {"eV": 2.1, "percent_on_the_guest": 0}}}}}, "structure": {"host": {"relaxed_in": "r²SCAN+rVV10", "relaxed_by": "our DFT code", "cell": {"a": 6.035}, "sites": [["Al", "4e", 0.2401, 0.2401, 0.2401], ["Sb", "3c", 0, 0.5, 0.5], ["As", "1a", 0, 0, 0]], "starting_structure": "an ordered model of a disordered alloy, made by putting other elements into a structure from the Materials Project or the Crystallography Open Database and relaxing it with the learned potential PET-OMat"}, "defect_in_r²SCAN+rVV10": {"supercell_vectors_Å": [[-6.035, -6.035, 6.035], [-6.035, 6.035, 6.035], [-6.035, 0.0, -12.07]], "the_16_nearest_atoms_from_the_guest_by_charge_Å": {"+1": [["Al", 1.34, 0.45, 1.11], ["Al", -1.28, 0.52, -1.22], ["Sb", -0.24, -2.08, -0.56], ["Sb", 0.02, 1.78, 2.96], ["As", -3.02, 1.8, -0.03], ["As", 3.05, 1.77, -0.14], ["Sb", 0.04, 1.75, -3.13], ["Al", -1.71, -3.11, 1.41], ["Al", -1.55, 3.22, 1.4], ["Al", 1.66, 3.21, -1.62], ["Al", 1.89, -3.1, -1.67], ["Sb", 2.84, -1.25, 2.69], ["Sb", -2.83, -1.23, -2.91], ["Sb", -2.89, -1.26, 2.88], ["Sb", 3.01, -1.24, -3.13], ["Al", -4.41, 0.24, 1.33]], "0": [["Al", 1.32, 0.43, 1.11], ["Al", -1.3, 0.29, -1.3], ["Sb", -0.26, -2.09, -0.62], ["Sb", -0.03, 1.74, 2.94], ["As", -3.02, 1.69, -0.11], ["As", 3.02, 1.72, -0.18], ["Sb", 0.0, 1.65, -3.16], ["Al", -1.59, 3.14, 1.33], ["Al", -1.66, -3.16, 1.33], ["Al", 1.62, 3.14, -1.68], ["Al", 1.83, -3.16, -1.66], ["Sb", 2.8, -1.31, 2.65], ["Sb", -2.95, -1.35, 2.78], ["Sb", -2.97, -1.19, -3.06], ["Sb", 2.97, -1.33, -3.18], ["Sb", 0.01, 4.64, -0.18]], "-1": [["Al", -0.81, 1.42, 0.82], ["Al", 1.33, -0.93, 0.89], ["Al", -0.88, -0.96, -1.33], ["As", 0.36, -2.9, -0.35], ["Sb", 0.33, 0.41, 3.01], ["Sb", -3.03, 0.4, -0.35], ["Al", 1.85, 1.94, -1.83], ["Sb", 0.36, 0.32, -3.32], ["As", 0.35, 3.32, -0.34], ["Sb", 3.34, 0.33, -0.34], ["Al", -1.12, -4.2, 1.14], ["Sb", -2.63, -2.62, 2.65], ["Al", -4.37, -1.26, 1.16], ["Al", -1.13, -1.26, 4.38], ["Sb", 3.13, -2.5, 2.61], ["Sb", -2.64, -2.51, -3.12]], "-2": [["Al", -0.92, -0.96, -1.3], ["Al", 1.3, -0.95, 0.92], ["Al", -0.89, 1.38, 0.88], ["As", 0.32, -2.91, -0.32], ["Sb", 0.29, 0.35, 3.02], ["Sb", -3.02, 0.35, -0.31], ["Al", 1.79, 1.91, -1.78], ["As", 0.29, 3.29, -0.3], ["Sb", 0.3, 0.32, -3.3], ["Sb", 3.31, 0.33, -0.29], ["Al", -1.16, -4.22, 1.16], ["Sb", -2.68, -2.66, 2.69], ["Al", -4.4, -1.29, 1.18], ["Al", -1.17, -1.3, 4.41], ["Sb", 3.12, -2.54, 2.62], ["Sb", -2.63, -2.56, -3.12]]}}}, "notes": {"on all the methods": ["Charges from +2 to −2 were calculated, in a supercell of 48 atoms whose images lie 10.5 Å apart. There, at one mean-value k-point, away from Γ, VASP relaxed 155 defect structures with PBEsol, and then, with r²SCAN+rVV10, the best at each charge that the defect held. A relaxation stops, often at its first step in the second functional, once it is predicted to gain under 4 meV more in the first or 8 meV in the second (16 after its first step), and that gain is counted. One that runs out of steps may have up to 50 meV left. The size correction (after Kumagai and Oba) uses a static permittivity of 11.3. Of the structures in PBEsol, 108 began from random places, at charges of +2, +1, 0, −1 and −2, and 21 of these came to no usable end. An earlier best structure at each such charge was also relaxed further in PBEsol, towards a tolerance of 0.2 meV. Where PBEsol left other forms near the best there, the lowest few were relaxed in r²SCAN+rVV10 too. Last, one in PBEsol began from the best structure of a nearby charge. That stage, with its finds carried to nearby charges, lowered the first supercell's own state by 0.71 eV at +2, 0.76 eV at +1, 0.12 eV at 0, 0.55 eV at −1 and 0.14 eV at −2.", "With r²SCAN+rVV10, VASP also ran the states that are stable or nearly so in a larger supercell, of 96 atoms whose images lie 14.8 Å apart, but at a charge of −1, a carrier that was held in the first cell didn't stay localised there by our test, which can be too strict. So they all keep the first cell's energies, of which that state's is less sure than usual.", "Only its likeliest places and some random ones were calculated, so a lower one may have been missed.", "A guest that takes a host atom's site, and leaves that atom between the others, can count as this defect too, but the search often misses such forms. The values aren't compared with those of the two as separate defects, which may cost less.", "Only the nearest neighbours are listed, so longer bonds may be left out.", "Every value leaves out spin–orbit coupling, which in r²SCAN+rVV10 narrows the host's gap by 0.18 eV (16%).", "The host was relaxed with its symmetry kept. On a coarser k-mesh that both codes took, VASP's gap with the supercell's PAW files differs from our DFT code's in HSE06 by +0.018 eV (+1.3%), and in DD-RSH-CAM by +0.088 eV (+6.0%). The conduction-band bottom is set by our DFT code's gap, so depths below it from VASP's cells would change by as much against VASP's own.", "DD-RSH-CAM's share of exact exchange comes from the electronic permittivity in r²SCAN, and wasn't made self-consistent. Fitted to the screening in the random-phase approximation on r²SCAN's bands, its inverse range is 1.16 Å⁻¹.", "The search can still miss a lower structure. In 91 settled defects of a random sample, twelve further random starting structures at each charge that they held lowered the least energy at some Fermi level by over 0.1 eV in 11, in r²SCAN's first supercell. The median of those falls was 0.4 eV (17% of the gap), and the largest 1.9 eV. Counting unstable charges too, 27 of 424 states fell by over 0.1 eV. This record's search had one more round than was tested there, and how often that still misses a structure wasn't measured.", "At a charge of 0 and −2, the search's last stage replaced its earlier state, for a gain of under 0.5 eV. That earlier state could still be the lower in a larger supercell or a hybrid.", "These energies are the first supercell's alone, at one k-point. ", "To scale any error here, 0.1 eV is 7% of this crystal's gap in HSE06. The tests and other runs of ours that the methods' notes cite mostly used earlier builds of the programs."], "on r²SCAN+rVV10": ["Aligned by the mean electrostatic potential, HSE06's valence-band top lies 0.26 eV below r²SCAN+rVV10's, and its conduction-band bottom 0.04 eV above r²SCAN+rVV10's, whose gap is 1.13 eV with the supercell's settings. Unless it is said below, a deep level stays put while those edges move, so its depth changes by that edge's shift.", "At a charge of −2, it has 3 Al at 1.86 Å. At a charge of −1, with one unpaired electron and 48% of the atoms' spin on two Sb, it has 3 Al at 1.83 to 1.86 Å. At a charge of 0, it has 2 Al at 1.78 to 1.86 Å, and one Sb atom has moved 0.9 Å away from it. At a charge of +1, with one unpaired electron and 62% of the atoms' spin on two Sb, it has 2 Al at 1.80 to 1.85 Å and 1 Sb at 2.16 Å, and one Sb atom has moved 0.9 Å away from it.", "These energies put the crystal 26 meV per atom above its competing phases of other formulas, which is within the functional's error, so it is taken as level with them, which narrows the chemical potentials' range or fixes them. From its element at 0 K, whatever else that would form, it costs 5.29 eV less.", "The following capture's numbers are only for information, and aren't settled, since a carrier didn't stay localised in the larger supercell. At a charge of −1 the defect can capture an electron from the conduction-band bottom, which frees 0.80 eV. The atoms then move, by 1.8 amu^½ Å in mass-weighted distance, and give 0.13 eV to phonons, so the emission peaks at 0.67 eV. Of that relaxation, 0.03 eV is the correction for the cell's size, mostly for the ions' polarisation beyond it. The motion and its forces are only those within the cell. By the forces that set off that motion, the phonons' mean energy is 32 meV, and so the Huang–Rhys factor is 4.0. That makes the band 0.15 eV wide at half its height in the cold, and 0.20 eV at 300 K. The two states' parabolas cross 0.88 eV up, which is the classical barrier to capture without light. Any error in HSE06's gap passes into these energies.", "O₂ is taken as no richer than at 1000 K and 1 bar, and all else is at 0 K.", "At a charge of +2, where it isn't stable, the last carriers may be the band's own, which only so small a cell holds near the defect. The level (+1/0) lies inside r²SCAN's own valence band, and would leave the gap if it moved with that edge to HSE06's. The charge −1 is stable by only 0.04 eV, which is within this method's error, so it may not be stable at all.", "The chemical potentials rest on energies at 0 K in r²SCAN+rVV10, by our DFT code, of the elements, the host and any competing phases, each relaxed within its symmetry and searched for lower magnetic states in small cells. Those phases were picked from lists of known and predicted crystals by earlier calculations and learned potentials' estimates, so one may have been missed. Unmeasured cells that seem to be only the host with a little of the guest weren't counted."], "on HSE06": ["Our DFT code then relaxed the perfect cell and five of the defect's structures in HSE06, on the same lattice but without dispersion forces. The perfect cell's atoms moved by up to 0.01 Å, which gained 0.00 eV, and the defect's structures were given the same moves beforehand. The valence-band top and the gap of 1.42 eV are HSE06's by our DFT code for the crystal's own cell, whose atoms were relaxed likewise, but on a k-mesh and with its symmetry kept. That hardly changed the gap.", "At each structure's end our DFT code searched for a lower electronic state, with the net spin free. The atoms were held in that search, so it can miss a state that is lower only once they have moved. For the states that count it found none more than 0.03 eV lower.", "As the Fermi level rises through the gap, the defect's charge goes from +1 to 0, then −2. (+1/0) lies 0.07 eV above the valence-band top and 1.35 eV below the conduction-band bottom. (0/−2) lies 0.56 eV above the valence-band top and 0.87 eV below the conduction-band bottom. It takes more than one electron at once, but there the charge −1 lies 0.07 eV higher, so near that a negative U isn't shown.", "Counting from the valence-band top, the study from r²SCAN+rVV10's energies, in the same gap, has (+1/0) at 0.18 eV; (0/−1) at 0.55 eV; (−1/−2) at 0.62 eV.", "At a charge of −2, it has 3 Al at 1.86 Å. At a charge of 0, it has 2 Al at 1.78 to 1.86 Å, and one Sb atom has moved 0.9 Å away from it. At a charge of +1, with one unpaired electron and 55% of the atoms' spin on two Sb, it has 2 Al at 1.80 to 1.84 Å and 1 Sb at 2.15 Å, and one Sb atom has moved 0.9 Å away from it.", "The defect's own relaxation in HSE06 gained 0.02 eV at +2, 0.01 eV at +1, 0.01 eV at 0, 0.01 eV at −1 and 0.01 eV at −2.", "The following capture's numbers are only for information, and aren't settled, since one of its two states isn't counted as stable. At a charge of 0 the defect can capture an electron from the conduction-band bottom, which frees 0.79 eV. By the forces that set off that motion, the phonons' mean energy is 17 meV, and so the Huang–Rhys factor is 65. The two states' parabolas cross 0.03 eV up, which is the classical barrier to capture without light. Any error in HSE06's gap passes into these energies. This capture is at the level (0/−1), 0.63 eV above the valence-band top and 0.79 eV below the conduction-band bottom. That isn't among the levels above, since the state at a charge of −1 misses being stable by 0.07 eV where it comes nearest. In that state, with one unpaired electron and 45% of the atoms' spin on two Sb, it has 3 Al at 1.83 to 1.86 Å.", "The level (+1/0) lies so near the valence-band top that the charge +1 may not be stable.", "The search can miss holes that are trapped on separate anions, and the hybrid was given a further start for them only where its notes say so, on one choice of atoms. So a state with several holes may lie lower than any here, by some tenths of an eV or more, which would move or add levels on the valence band's side."], "on DD-RSH-CAM": ["Our DFT code then relaxed the perfect cell and five of the defect's structures in DD-RSH-CAM, on the same lattice but without dispersion forces. The perfect cell's atoms moved by up to 0.01 Å, which gained 0.00 eV, and the defect's structures were given the same moves beforehand. The valence-band top and the gap of 1.47 eV are DD-RSH-CAM's by our DFT code for the crystal's own cell, whose atoms were relaxed likewise, but on a k-mesh and with its symmetry kept. That hardly changed the gap. DD-RSH-CAM's share of exact exchange falls from 100% at short range to 10% at long range, which is the inverse of the crystal's electronic permittivity, and is half way between at 0.4 Å.", "At each structure's end our DFT code searched for a lower electronic state, with the net spin free. The atoms were held in that search, so it can miss a state that is lower only once they have moved. For the states that count it found none more than 0.03 eV lower.", "As the Fermi level rises through the gap, the defect's charge goes from +1 to 0, then −2. (+1/0) lies 0.13 eV above the valence-band top and 1.34 eV below the conduction-band bottom. (0/−2) lies 0.56 eV above the valence-band top and 0.92 eV below the conduction-band bottom. It takes more than one electron at once, but there the charge −1 lies 0.00 eV higher, so near that a negative U isn't shown.", "Counting from the valence-band top, the study from r²SCAN+rVV10's energies, in HSE06's gap of 1.4 eV, has (+1/0) at 0.18 eV; (0/−1) at 0.55 eV; (−1/−2) at 0.62 eV. That puts (+1/0) 1.24 eV, (0/−1) 0.87 eV and (−1/−2) 0.80 eV below HSE06's conduction-band bottom.", "At a charge of −2, it has 3 Al at 1.83 Å. At a charge of 0, it has 2 Al at 1.76 to 1.84 Å and 1 Sb at 2.15 Å, and one Sb atom has moved 0.9 Å away from it. At a charge of +1, with one unpaired electron and 55% of the atoms' spin on two Sb, it has 2 Al at 1.79 to 1.82 Å and 1 Sb at 2.10 Å, and one Sb atom has moved 0.9 Å away from it.", "The defect's own relaxation in DD-RSH-CAM gained 0.04 eV at +2, 0.03 eV at +1, 0.03 eV at 0, 0.04 eV at −1 and 0.03 eV at −2.", "The following capture's numbers are only for information, and aren't settled, since one of its two states isn't counted as stable. At a charge of 0 the defect can capture an electron from the conduction-band bottom, which frees 0.92 eV. By the forces that set off that motion, the phonons' mean energy is 16 meV, and so the Huang–Rhys factor is 75. The two states' parabolas cross 0.02 eV up, which is the classical barrier to capture without light. Any error in DD-RSH-CAM's gap passes into these energies. This capture is at the level (0/−1), 0.56 eV above the valence-band top and 0.92 eV below the conduction-band bottom. That isn't among the levels above, since the state at a charge of −1 misses being stable by 0.00 eV where it comes nearest. In that state, with one unpaired electron and 45% of the atoms' spin on two Sb, it has 3 Al at 1.80 to 1.83 Å, and 3 Al atoms have moved 0.6 to 0.7 Å towards it.", "The search can miss holes that are trapped on separate anions, and the hybrid was given a further start for them only where its notes say so, on one choice of atoms. So a state with several holes may lie lower than any here, by some tenths of an eV or more, which would move or add levels on the valence band's side."]}, "run_times": ["HSE06 single point, with a search for lower states, in our DFT code, 2 runs (48 to 49 atoms): 309 to 768 s each on 8 vCPUs (AMD EPYC, Intel Xeon).", "HSE06 relaxation, with a search for lower states, in our DFT code, 7 runs (48 to 49 atoms): 377 to 1,077 s each on 8 vCPUs (AMD EPYC, Intel Xeon).", "HSE06 band edges of the host in our DFT code, 2 runs (8 atoms): 8 to 11 s each on 16 vCPUs (AMD EPYC).", "HSE06 relaxation of the host's own cell in our DFT code (8 atoms): 12 s on 8 vCPUs (Intel Xeon).", "DD-RSH-CAM single point, with a search for lower states, in our DFT code, 2 runs (48 to 49 atoms): 411 to 914 s each on 8 vCPUs (AMD EPYC, Intel Xeon).", "DD-RSH-CAM relaxation, with a search for lower states, in our DFT code, 7 runs (48 to 49 atoms): 301 to 1,455 s each on 8 vCPUs (AMD EPYC, Intel Xeon).", "DD-RSH-CAM band edges of the host in our DFT code, 2 runs (8 atoms): 24 to 34 s each on 16 vCPUs (AMD EPYC, Intel Xeon).", "DD-RSH-CAM relaxation of the host's own cell in our DFT code (8 atoms): 22 s on 8 vCPUs (Intel Xeon).", "HSE06 single point of a reference in our DFT code (2 atoms): 10 s on 8 vCPUs (AMD EPYC).", "r²SCAN+rVV10 single point, with a search for lower states, in our DFT code, 5 runs (48 to 49 atoms): 68 to 120 s each on 8 vCPUs (Intel Xeon).", "r²SCAN+rVV10 single point of a reference in our DFT code (2 atoms): 19 s on 8 vCPUs (AMD EPYC).", "G₀W₀ of the host in our DFT code (8 atoms): 72 s on 16 vCPUs (Intel Xeon).", "G₀W₀ of a doped supercell in our DFT code, 2 runs (49 atoms): 96 s each on 16 vCPUs (AMD EPYC)."]}